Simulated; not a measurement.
{"formula": "BiCuO2", "space_group": "P2_1/m", "property": "spin–orbit splittings at the band edges", "method": {"name": "r²SCAN with spin–orbit coupling", "program": "dft", "known_error": "In our tests on 11 semiconductors with no atom heavier than tellurium, r²SCAN's split-off energies were typically 5% under the measured ones (in Carrier and Wei, arXiv:cond-mat/0403409), while its gaps are usually too narrow, and its spin splittings have had only one test against measurement (Sakano et al., arXiv:1205.3005)."}, "notes": ["The bands, and so the gap, were made self-consistent with spin–orbit coupling, with no atom moved.", "The crystal has an inversion, which with time reversal keeps every level twofold, so no band's spins are split.", "Coordinates of k are in the reciprocal axes of the conventional cell.", "The remaining notes are on the crystal's structure and ground state.", "r²SCAN binds monovalent Cu in oxides too weakly against divalent Cu and the metal, by about 0.1 eV for each Cu atom in our test against measurement. So it makes Cu₂O unstable against CuO and Cu, though the real one is stable.", "r²SCAN+rVV10 puts Cu's and Ag's filled d levels too high, so such a compound's gap is typically 0.8 to 1.5 eV too narrow, and can close."], "caution": "The crystal's structure or ground state is in some doubt; see the notes after the results.", "structure": {"cell": {"a": 6.019, "b": 3.559, "c": 6.624, "beta": 117.71}, "sites": [["Bi", "2e", 0.0864, 0.25, 0.2723], ["Cu", "2e", 0.4667, 0.25, 0.8393], ["O", "2e", 0.1248, 0.25, 0.6964], ["O", "2e", 0.7994, 0.25, 0.9205]], "relaxed_in": "r²SCAN+rVV10", "starting_structure": "a calculated one from the Materials Project"}, "values": {"r²SCAN_gap_without_the_coupling_eV": 1.02, "r²SCAN_gap_with_the_coupling_eV": 0.94, "valence_top_at": "near k = (0.5, 0.35, −0.5)", "conduction_bottom_at": "zone-boundary point k = (0.5, 0, 0)", "valence_spin_splitting_meV": 0, "valence_spin_splitting_coefficient_α_eV_Å": 0, "conduction_spin_splitting_meV": 0, "conduction_spin_splitting_coefficient_α_eV_Å": 0}, "ground_state": {"method": "r²SCAN+rVV10", "program": "dft", "energy_above_hull_meV_per_atom": 63, "magnetic_order": "none"}, "notes_on_the_results": {"notes": ["Without the coupling, neither edge is a threefold level that lies clear of the other bands, so no split-off energy is given.", "The remaining notes are on the crystal's structure and ground state.", "Learned potentials relaxed some other structures of this formula and put them higher, and DFT didn't calculate them, so one may still be lower."]}, "run_times": {"this_property": ["r²SCAN single point, 2 runs (8 atoms): 7 s (80 k-points) and 12 s (288 k-points) on 4 vCPUs (AMD EPYC).", "r²SCAN single point with band energies, 3 runs (8 atoms, 80 k-points): from 9 s (bands at 42 k-points) to 17 s (bands at 153 k-points) on 4 vCPUs (AMD EPYC), summing to 35 s.", "r²SCAN+SOC single point with band energies (8 atoms, 80 k-points, with a search for the band edges over many further k-points): 10 s on 16 vCPUs (AMD EPYC).", "Together these used 6.3 vCPU-minutes."]}}